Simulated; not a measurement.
{"formula": "YFeAl2", "space_group": "Cmcm", "property": "Bader charges", "method": {"name": "r²SCAN, with Bader's analysis of the density", "program": "our DFT code", "known_error": "In our tests on over 100 crystals, our DFT code's and VASP's mean charges of an element differed by 0.01 e in the median, and by about 0.3 e at most, in perchlorates, where our DFT code's match a calculation with all the electrons."}, "notes": ["A Bader charge is not an oxidation state: in a salt it's usually smaller, and in an alloy it also counts how the atoms share the space.", "Our own script averages the atoms' charges, and gives any maximum of the density on a bond between two like atoms of a non-metal or metalloid to those atoms.", "Electrons between the atoms, as in an electride, count as an atom's unless the density has a maximum there.", "The remaining notes are on the crystal's structure and ground state.", "r²SCAN puts the magnetic metals Cr, Fe and Co too low in energy beside many of their compounds, so one that has been made can seem unstable, most of all where that element is among its competing phases.", "r²SCAN can give a metal moments that are too large, or that the real one lacks, and can choose the wrong order."], "structure": {"cell": {"a": 4.086, "b": 10.35, "c": 6.977}, "sites": [["Y", "4c", 0, 0.0673, 0.25], ["Fe", "4c", 0, 0.7885, 0.25], ["Al", "8f", 0, 0.3498, 0.0559]], "relaxed_in": "r²SCAN", "starting_structure": "a calculated one from the Alexandria database"}, "values": {"mean_charges_e": {"Y": 1.56, "Fe": -2.38, "Al": 0.41}, "mean_basin_volumes_Å3": {"Y": 16.1, "Fe": 25.8, "Al": 15.9}}, "ground_state": {"method": "r²SCAN", "program": "our DFT code", "energy_above_hull_meV_per_atom": 105, "magnetic_order": "ferromagnetic"}, "run_times": {"this_property": ["Our DFT code, r²SCAN single point with Bader charges (8 atoms, 768 k-points, spin-polarised): 34 s on 16 vCPUs (AMD EPYC)."]}}